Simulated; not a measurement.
{"formula": "CdCr2S4", "space_group": "Fd-3m", "property": "the gap and the moments in a hybrid functional", "method": {"name": "a hybrid functional, starting from the crystal as relaxed in r²SCAN", "program": "dft", "settings": {"hybrid": "B3LYP"}, "run_in": "B3LYP", "as_run": ["The DFT code calculated the crystal as relaxed in r²SCAN, with no atom moved and in its magnetic order, in B3LYP, which has 20% exact exchange at every range, with parameters fitted to molecules."], "in_general": "Bands and any moments are made self-consistent in the hybrid from the ground state's magnetic order, with atoms held and without spin–orbit coupling. The less a crystal screens, the more exact exchange it needs. In our tests against 125 nonmagnetic solids' measured gaps, HSE06 was mostly nearer where PBE0 gave under 5 eV, which averaged 0.5 too wide. PBE0 was nearer above. Beyond 6.5 eV both fell short. The DFT code gives the levels and the moments, and our own scripts find the band edges among them."}, "notes": ["The DFT code calculated the crystal as relaxed in r²SCAN, with no atom moved and in its magnetic order, in B3LYP, which has 20% exact exchange at every range, with parameters fitted to molecules."], "values": {"band_gap_by_B3LYP_in_eV": 2.25}, "structure": {"origin_choice": 2, "cell": {"a": 10.284}, "sites": [["Cd", "8a", 0.125, 0.125, 0.125], ["Cr", "16d", 0.5, 0.5, 0.5], ["S", "32e", 0.2652, 0.2652, 0.2652]], "relaxed_in": "r²SCAN", "starting_structure": "a measured one from the Crystallography Open Database"}, "notes_on_the_results": {"notes": ["Band gap (B3LYP): 2.25 eV, from the top of the valence bands at Γ in the majority spin to the bottom of the conduction bands at Γ in the other. The least direct gap within one spin is 2.35 eV, at Γ. r²SCAN's own gap is 1.31 eV, from a point near k = (0.33, 0.33, 0) to Γ, and its least direct gap within one spin is 1.43 eV. Here k is in the reciprocal axes of the conventional cell.", "Moments in B3LYP: Cr 2.83 (2.81 before) μB, with a net moment of 6.00 μB per formula unit."]}, "run_times": {"this_calculation": ["B3LYP single point with band energies (14 atoms, 3×3×3 k-mesh, bands at 5 k-points, spin-polarised): 89 s on 16 vCPUs (Intel Xeon)."]}}